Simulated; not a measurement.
{"formula": "Te2O5", "space_group": "P2_1", "property": "doping limits", "method": {"name": "r²SCAN supercells of the charged native defects, at one k-point, corrected for their size, and set against HSE06's band edges", "program": "VASP 6.6.1, with our DFT code for the band edges and the permittivity, and pydefect 0.10.1 for the correction", "known_error": "Where two crystals' limits differed by 0.75 eV or more, the one with the lower value had reached the higher measured carrier density in 26 of 26 p-type pairs, mostly against three oxides, and 36 of 47 n-type ones, and in wide gaps the limits can be too hopeful by 0.7 eV or more."}, "notes": ["A limit is the Fermi level at which the first of these native defects costs nothing, and says nothing of whether a dopant dissolves or is shallow.", "The remaining notes are on the crystal's structure and ground state.", "The gap in r²SCAN is typically 20 to 30% too narrow, by our tests."], "caution": "Some of these results are doubtful; see the notes after them.", "values": {"host_band_gap_eV": 3.17, "p_type_limit_above_valence_band_eV": 0.99, "n_type_limit_below_conduction_band_eV": 0.1, "growth_for_these_limits": "the one that needs the least gas"}, "structure": {"cell": {"a": 5.411, "b": 4.73, "c": 8.029, "beta": 103.83}, "sites": [["Te", "2a", 0.1378, 0, 0.3785], ["Te", "2a", 0.2562, 0.3866, 0.0106], ["O", "2a", 0.0336, 0.6477, 0.0966], ["O", "2a", 0.1223, 0.3467, 0.4885], ["O", "2a", 0.1676, 0.5798, 0.7932], ["O", "2a", 0.333, 0.2078, 0.2238], ["O", "2a", 0.4692, 0.1464, 0.9085]], "relaxed_in": "r²SCAN", "starting_structure": "a measured one from the Crystallography Open Database"}, "ground_state": {"method": "r²SCAN", "program": "our DFT code", "energy_above_hull_meV_per_atom": 0, "magnetic_order": "none"}, "notes_on_the_results": {"notes": ["The limits are from vacancies of Te and O; interstitial Te and O; the antisites Te on O and O on Te. Of the sites of O, only three were calculated. Net charges are in brackets, with any spin. The elements' usual charges are no guide here, so each is taken with its electrons paired at growing charges of both signs, up to one that is too great for it, and beyond 4 only as far as its ions' full charges lead. Unpaired electrons are tried where one of those states has a level for them. A listed state needn't be the defect's stable one anywhere in the gap, and at a high charge may include carriers that the host traps beside it. A defect that rebuilds its bonds in a way that wasn't calculated may cost less, which would make a limit too hopeful. The supercell has 56 atoms, and its images lie 9.5 Å apart. There, at one mean-value k-point, away from Γ, VASP relaxed 176 defect structures with PBEsol, and then, with r²SCAN, each defect's best at each charge that it held. A relaxation stops, often at its first step in the second functional, once it is predicted to gain under 4 meV more in the first or 8 meV in the second, and that gain is counted. One that runs out of steps may have up to 50 meV left. The size correction (after Kumagai and Oba) uses a static permittivity of 8.6 to 18.9 by axis.", "Aligned by the mean electrostatic potential, HSE06's valence-band top lies 0.56 eV below r²SCAN's, and its conduction-band bottom 0.25 eV above r²SCAN's, whose gap is 2.36 eV with the supercell's settings. These values leave out spin–orbit coupling, which hardly changes the ground state's gap. The chemical potentials are bounded by the crystal's competing phases, calculated in our DFT code with r²SCAN at 0 K, and by O₂ at 1000 K and 1 bar, with free energies from CODATA and the NIST-JANAF tables. Any lower form of its own formula is ignored.", "p-type limit: 0.99 eV, counted from the valence-band top into the gap. With the Fermi level there, the O vacancy (2+) costs nothing. This is with chemical potentials, counted from the elements at 0 K, of −2.00 eV for Te and −0.60 eV for O, in equilibrium with solid Te₄O₉ from the Materials Project. By these energies the crystal can't form from O₂ at 1000 K and 1 bar (−1.10 eV for O), so the growth that needs the least of that gas is taken, whether or not it is the best. For p-type doping it is usually the worst.", "In that growth, with the Fermi level at the valence-band top, the formation energies, in the order in which the donors would pin it, are −1.97 eV for the O vacancy (2+), −2.62 eV for interstitial Te (4+), −3.26 eV for interstitial Te (5+, spin 1/2), −3.76 eV for interstitial Te (6+), −3.52 eV for Te on O (6+), −2.15 eV for Te on O (4+), −1.23 eV for interstitial Te (3+, spin 1/2), −1.17 eV for Te on O (3+, spin 1/2), −2.72 eV for Te on O (8+), −0.39 eV for interstitial O (3+, spin 1/2), −0.50 eV for interstitial O (4+), −0.09 eV for interstitial O (2+, spin 1), 0.06 eV for interstitial O (5+, spin 1/2), 0.04 eV for interstitial Te (2+), 0.74 eV for Te on O (2+), 1.40 eV for the Te vacancy (3+, spin 1/2), 2.35 eV for the Te vacancy (4+), 0.80 eV for interstitial O (+, spin 1/2), 1.94 eV for the Te vacancy (2+, spin 1), 4.94 eV for O on Te (2+), 3.42 eV for the Te vacancy (+, spin 1/2) and 4.97 eV for O on Te (+, spin 1/2). Where a defect costs more at a greater charge, by these energies it never takes that charge with the Fermi level in the gap. For a lower form of interstitial Te (2+), a lower form of O on Te (2+), O on Te (4+) and O on Te (5+) there is only a rough estimate from PBEsol, by which each would pin the Fermi level later. Around the O vacancy (2+), its 2 nearest Te (at first 1.87 to 2.09 Å away) move by 0.2 to 0.7 Å outwards.", "n-type limit: 0.10 eV, counted from the conduction-band bottom into the gap. With the Fermi level there, the O vacancy (4−) costs nothing. The mean of this limit and that from DD-RSH-CAM's edge is too near zero to tell whether n-type doping is hindered. This is in the same growth.", "In that growth, with the Fermi level at the conduction-band bottom, the formation energies, in the order in which the acceptors would pin it, are −0.41 eV for the O vacancy (4−), 0.23 eV for the O vacancy (2−), 0.92 eV for interstitial O (4−), 0.59 eV for interstitial O (2−), 1.82 eV for the Te vacancy (4−), 3.18 eV for O on Te (6−), 3.14 eV for O on Te (4−), 2.45 eV for the Te vacancy (3−, spin 1/2), 3.22 eV for O on Te (3−, spin 1/2), 4.73 eV for Te on O (4−), 1.19 eV for interstitial O (−, spin 1/2), 1.22 eV for the O vacancy (−, spin 1/2), 2.98 eV for the Te vacancy (2−), 4.76 eV for Te on O (3−, spin 1/2), 4.08 eV for O on Te (2−), 5.05 eV for Te on O (2−), 4.02 eV for interstitial Te (−, spin 1/2), 4.26 eV for the Te vacancy (−, spin 1/2) and 5.01 eV for O on Te (−, spin 1/2). Where a defect costs more at a greater charge, by these energies it never takes that charge with the Fermi level in the gap. For the Te vacancy (6−), interstitial Te (2−), interstitial Te (4−), a lower form of Te on O (4−) and O on Te (8−) there is only a rough estimate from PBEsol, by which each would pin the Fermi level later. Around the O vacancy (4−), its 2 nearest Te (at first 1.96 Å away) move about 0.1 Å inwards.", "HSE06 often falls short in a gap this wide. DD-RSH-CAM, a hybrid whose exact exchange follows the crystal's screening in r²SCAN, puts the band edges 4.3 eV apart, by our DFT code and without spin–orbit coupling. In oxides that is often 0.5 eV or more too wide. With its edges in place of HSE06's, the same defects would give a p-type limit of 1.71 eV and an n-type limit of 0.49 eV. In our tests on four oxides and nitrides, published n-type limits lay within about 0.2 eV of DD-RSH-CAM's, and three p-type ones between the two hybrids'.", "The O vacancy (4+), the O vacancy (3+), Te on O (7+) and O on Te (3+) are left out, since each doesn't hold that charge here, and takes electrons from the valence band or from distant atoms. The O vacancy (3−), interstitial O (3−), Te on O (−) and O on Te (5−) are left out, since each doesn't hold that charge here, and gives electrons to the conduction band or to distant atoms. Whether a defect holds a charge was tested only in PBEsol or r²SCAN, so a state that is left out might be held with the Fermi level between r²SCAN's band edge and HSE06's. The n-type limit lies beyond r²SCAN's own band edge, so such a state could pin the Fermi level sooner. A hole or an electron in a wide orbital that is made of a band's own states is taken to move with that band's edge from r²SCAN to HSE06. The formation energies above include that change, which is 0.56 eV for interstitial O (5+, spin 1/2)."]}, "run_times": {"this_property": ["Our DFT code, r²SCAN single point (14 atoms, 48 k-points): 6 s on 4 vCPUs (AMD EPYC).", "Our DFT code, HSE06 single point with band energies (14 atoms, 48 k-points, bands at 2 k-points): 53 s on 16 vCPUs (AMD EPYC).", "Our DFT code, r²SCAN single point with band energies (14 atoms, 90 k-points, bands at 4 k-points): 9 s on 4 vCPUs (AMD EPYC).", "Our DFT code, r²SCAN DFPT Γ-point phonons, permittivity and Born charges with their ground state (14 atoms, 80 k-points, 80-point k-mesh for the density and further k-points of its own for the field's response): 26 s on 16 vCPUs (AMD EPYC).", "pydefect, finite-size charge corrections, 224 runs: 1 to 3 s each on 4 vCPUs, summing to 8.5 min.", "Our DFT code, r²SCAN DFPT permittivity and Born charges with their ground state (14 atoms, 80 k-points, 80-point k-mesh for the density and further k-points of its own for the field's response): 22 s on 16 vCPUs (Intel Xeon).", "Our DFT code, RPA@r²SCAN dielectric matrix at one q-point with its ground state (14 atoms, 4 k-points, 832 empty bands, 150 eV screening cutoff): 43 s on 16 vCPUs (Intel Xeon).", "Our DFT code, DD-RSH-CAM single point (14 atoms, 48 k-points): 55 s on 16 vCPUs (AMD EPYC).", "Our DFT code, DD-RSH-CAM's screened stand-in single point with band energies (14 atoms, 48 k-points, bands at 2 k-points): 85 s on 16 vCPUs (AMD EPYC).", "Its runs, timed or not, include those on the perfect crystal, and any on an element, but not those behind its hull of competing phases."]}}